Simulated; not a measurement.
{"formula": "Ba4AgAsI2", "space_group": "P2/m", "property": "band gap", "method": {"name": "HSE06, without phonons or spin–orbit coupling", "program": "dft", "known_error": "In our tests HSE06 left no gap in two magnets that are measured to have one of about 1 eV or more."}, "notes": ["The calculation keeps the crystal's symmetry, so it could miss a gap that needs orbitals or charges to order, or atoms to pair.", "The remaining notes are on the crystal's structure and ground state.", "r²SCAN+rVV10 can give a metal moments that are too large, or that the real one lacks, and can choose the wrong order."], "caution": "Some of these results are doubtful; see the notes after them.", "structure": {"cell": {"a": 8.275, "b": 4.772, "c": 8.735, "beta": 106.63}, "sites": [["Ba", "2m", 0.2645, 0, 0.7948], ["Ba", "2n", 0.2542, 0.5, 0.2263], ["Ag", "1a", 0, 0, 0], ["As", "1e", 0.5, 0.5, 0], ["I", "1f", 0, 0.5, 0.5], ["I", "1g", 0.5, 0, 0.5]], "relaxed_in": "r²SCAN+rVV10", "starting_structure": "a calculated one from the Alexandria database"}, "values": {"band_gap_eV": 0.0}, "ground_state": {"method": "r²SCAN+rVV10", "program": "dft", "energy_above_hull_meV_per_atom": 65, "band_gap_eV": 0.0, "band_gap_with_spin_orbit_eV": 0.0, "magnetic_order": "ferromagnetic", "kind_of_order_is_decided_in_this_method": false}, "notes_on_the_results": {"notes": ["Neither spin has a gap at the Fermi level in HSE06.", "HSE06's run for the gap ends with other moments than the ground state's: the net moment per formula unit goes from 0.89 to 1.35 μB.", "The remaining notes are on the crystal's structure and ground state.", "The magnetic order is undecided, since no order with opposed spins was tried."]}, "run_times": {"this_property": ["HSE06 single point with band energies (8 atoms, 50 k-points, bands at 11 k-points, spin-polarised): 38 s on 16 vCPUs (AMD EPYC).", "PBEsol+U single point (8 atoms, 12 k-points, spin-polarised): 8 s on 4 vCPUs (Intel Xeon).", "HSE06 single point (8 atoms, 50 k-points, spin-polarised): 52 s on 16 vCPUs (Intel Xeon).", "Together these used 25 vCPU-minutes."]}}